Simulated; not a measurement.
{"formula": "Zn2NCl", "space_group": "I-42d", "property": "refractive index and optical absorption", "method": {"name": "r²SCAN by independent particles, moved to HSE06's gap, without excitons, local fields, phonons or spin–orbit coupling", "program": "dft", "known_error": "In our tests on 54 crystals with direct gaps over 1.2 eV, it missed the refractive index measured below the gap by 3% on average, while Abbe numbers were about a quarter too high, and absorption near the edge was often only half the measured."}, "notes": ["The onsets share the error of HSE06's gap. In our tests on 150 semiconductors to which it gave 1 to 4 eV, HSE06 missed the measured gap by 0.3 eV on average, and was up to about 1 eV too narrow in ionic ones.", "The remaining notes are on the crystal's structure and ground state.", "The gap in r²SCAN is typically 20 to 30% too narrow, by our tests."], "values": {"refractive_index_at_long_wavelengths": 2.07, "electronic_permittivity": 4.29, "refractive_index_at_589_nm": 2.14, "refractive_index_at_589_nm_by_polarisation": {"across c": 2.16, "along c": 2.1}, "birefringence_at_long_wavelengths": 0.048, "birefringence_at_589_nm": 0.059, "abbe_number": 20, "onset_of_direct_absorption_at_1_per_μm_eV": 3.2, "onset_above_band_gap_eV": 0.03, "onset_of_direct_absorption_at_10_per_μm_eV": 4.33, "direct_absorption_at_589_nm_per_μm": 0, "efficiency_of_an_ideal_solar_cell_0.5_μm_thick_by_direct_absorption_percent": 2.7}, "structure": {"cell": {"a": 5.214, "c": 9.658}, "sites": [["Zn", "8d", 0.1278, 0.25, 0.125], ["N", "4a", 0, 0, 0], ["Cl", "4b", 0, 0, 0.5]], "relaxed_in": "r²SCAN", "starting_structure": "a calculated one from the Open Quantum Materials Database"}, "ground_state": {"method": "r²SCAN", "program": "dft", "energy_above_hull_meV_per_atom": 14, "magnetic_order": "none"}, "notes_on_the_results": {"notes": ["Every transition is moved up by 0.93 eV, which makes the least direct gap 3.17 eV, as in HSE06. That is also its band gap.", "The transition across r²SCAN's least direct gap, at Γ, is allowed: its Kane energy 2|p|²/m is 4.44 eV, as a mean over polarisations (6.7 across c and 0.00 along c). That is summed over the 2 transitions within about 0.03 eV of the lowest.", "Some polarisation reaches 1 per μm at 3.18 eV, and at 3.74 eV all of them do, a spread of 0.56 eV. By axis, it is first reached at 3.18 eV across c and 3.74 eV along c.", "Up to 10 eV, the mean ε₂, smoothed by 0.1 eV, has peaks of 4.2 at 6.1 eV and 6.1 at 8.2 eV.", "Sunlight (AM1.5G) offers 1.1 mA/cm² above the band gap of 3.17 eV, of which a film 500 nm thick on a mirror, with no reflection at its front, absorbs 1.0. With only the radiative loss of a perfect absorber with that gap, a film's efficiency would be 2.7%.", "The remaining notes are on the crystal's structure and ground state.", "The crystal lies 14 meV per atom above another structure of this formula, one from the Materials Project in space group Pna2_1."]}, "run_times": {"this_property": ["HSE06 single point with band energies (8 atoms, 75 k-points, bands at 3 k-points): 12 s on 16 vCPUs (Intel Xeon).", "r²SCAN single point with independent-particle optics (8 atoms, 128 k-points, 64 bands, k·p interpolation between the k-points): 41 s on 4 vCPUs (Intel Xeon).", "r²SCAN single point with independent-particle optics (8 atoms, 128 k-points, 1 k-point for the optics, 13 empty bands): 12 s on 4 vCPUs (Intel Xeon).", "Together these used 6.7 vCPU-minutes."]}}